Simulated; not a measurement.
{"formula": "UB2C", "space_group": "Pmma", "property": "orbital make-up of the electronic states", "method": {"name": "r²SCAN, with Löwdin's projections of the states", "program": "our DFT code", "known_error": "In our tests on 61 crystals, our DFT code and VASP agreed within 0.05 eV on a centre and 1 point on a share nine times in ten, but another choice of orbitals often changes a share by 10 to 60% of itself, and typically moves a centre by 0.1 eV, or by 0.3 for an early metal's d and 0.7 for a metal's p."}, "notes": ["Our DFT code projects the states on free atoms' orbitals, made orthogonal by Löwdin's method, and our own script averages over energy, so counts and shares are approximate.", "A shell's centre is the mean energy of the middle 80% of its filled states, over all its element's atoms, and its marks are the means around their 10% and 90% points. Its count includes its share of the bonds, so a formally empty shell has one too.", "Energies are from the Fermi level, and states are counted down to −12 eV, or −17 for U 6d, B 2p and C 2p. A shell may have gaps between its marks, so its centre is a mean and needn't be a level. Weight in a distant band can pull a mark far out, and the centre too.", "In reality the 5f states of U are much changed by spin–orbit coupling and by correlation, which are left out, so their figures are only a rough guide.", "Densities of states are of both spins, and are converged to about 5%, except beside narrow peaks and in dips. Those at the Fermi level are averaged over about 0.1 eV, so beside a steep edge they take in its tail.", "The rest of the states lies in shells that aren't named, such as most elements' outer s, or in no orbital, as between the atoms. Most metals' empty p shells aren't projected on, so their neighbours' counts and shares take in part of that weight.", "The d shell of U is wide enough to take in part of the neighbours' states, so its weight in the filled states and at the Fermi level can be too high.", "The remaining notes are on the crystal's structure and ground state.", "A partly filled 5f shell has several states in r²SCAN, and a calculation can end in one that is up to 0.1 eV per atom above the lowest, with another gap and another ranking of the magnetic orders. In our tests, r²SCAN's volumes for metals with moments on uranium ran from 4% too small to 7% too large. In our tests against measurement, r²SCAN bound uranium's carbides too weakly, by 0.05 to 0.3 eV per atom, and most where they have least carbon.", "DFT can miss strong correlation in the 5f bands of uranium, so the real states at the Fermi level may be quite different.", "r²SCAN can give a metal moments that are too large, or that the real one lacks, and can choose the wrong order."], "caution": "The crystal's structure or ground state is in some doubt; see the notes after the results.", "values": {"filled_shells": {"U 6d": {"electrons_per_atom": 2.4, "centre_eV": -4.54, "lower_mark_eV": null, "upper_mark_eV": -1.1}, "U 5f": {"electrons_per_atom": 2.8, "centre_eV": -1.15, "lower_mark_eV": -3.9, "upper_mark_eV": -0.3}, "B 2p": {"electrons_per_atom": 2.2, "centre_eV": -4.84, "lower_mark_eV": -10.0, "upper_mark_eV": -1.7}, "C 2p": {"electrons_per_atom": 3.1, "centre_eV": -5.07, "lower_mark_eV": -9.9, "upper_mark_eV": -1.9}}, "states_at_the_fermi_level_per_eV_per_atom": 0.43, "mean_states_per_eV_per_atom_in_ranges_from_the_fermi_level": {"−1.5 to 0 eV": 0.49, "−0.3 to 0 eV": 0.35, "0 to 0.3 eV": 0.63, "0 to 1.5 eV": 1.16}, "shares_at_the_fermi_level_percent": {"U 5f": 72, "B 2p": 10, "U 6d": 10, "C 2p": 6, "the rest": 3}, "states_at_the_fermi_level_per_eV_per_atom_of_its_element": {"U 6d": 0.17, "U 5f": 1.22, "B 2p": 0.086, "C 2p": 0.095}}, "structure": {"cell": {"a": 6.069, "b": 3.527, "c": 4.13}, "sites": [["U", "2e", 0.25, 0, 0.2076], ["B", "4j", 0.0968, 0.5, 0.663], ["C", "2b", 0, 0.5, 0]], "relaxed_in": "r²SCAN", "starting_structure": "a calculated one from the Materials Project"}, "ground_state": {"method": "r²SCAN", "program": "our DFT code", "energy_above_hull_meV_per_atom": 1, "magnetic_order": "antiferromagnetic"}, "notes_on_the_results": {"notes": ["Part of U 6d lies far down, among the s bands, which pull its lower mark down to −12.0 eV, so that isn't given as a value.", "Within 1.5 eV of the Fermi level the density of states, per eV and atom and averaged over about 0.1 eV, is highest (2.06) at the upper end of that range. Within 1.5 eV of the Fermi level it is lowest (0.33) at −0.30 eV.", "The remaining notes are on the crystal's structure and ground state.", "The ground state's moments on uranium are the spins alone, without the orbital moments that spin–orbit coupling brings. The real moments on uranium, and their order, may be quite different, and in many such metals they vanish.", "Spin–orbit coupling takes the ground state's density of states at the Fermi level from 0.43 to 0.53 per eV per atom."]}, "run_times": {"this_property": ["Our DFT code, r²SCAN single point with density of states (8 atoms, 540 k-points, 3,344-point k-mesh for the density of states, spin-polarised): 66 s on 16 vCPUs (AMD EPYC)."]}}